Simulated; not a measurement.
{"title": "Diffusion of Cu through WSi₂, by Si vacancies", "series": ["Cu in silicides, on a non-metal's site", "Guests in WSi₂, on the Si site"], "method": "Plane-wave PAW DFT in our DFT code, in a neutral periodic cell of the ideal crystal, of fixed size, at 0 K, with no zero-point energy or spin–orbit coupling. The learned potential PET-OMat-S 1.0 proposed starting structures, and gives none of the values. r²SCAN relaxed them with quicker settings: a 2×2×2 k-mesh, a smearing of 0.2 eV, coarser grids, larger cores for a host's late metals, and plane waves that fade out around 390 eV. r²SCAN's energies are single points at those structures, on a 5×5×5 mesh (interpolated from a coarser one) with that cutoff at 450 eV and a search for lower electronic and magnetic states, and are extrapolated from a smearing of 0.1 eV to none. PBEsol, RPBE and optB86b-vdW gave single points on the coarse mesh, with spin only where r²SCAN has moments and with those structures stretched to each one's own lattice, and take r²SCAN's correction for the mesh.", "search": "The potential found 16 forms and tried 46 paths between them. r²SCAN then made 10 relaxations, screened the saddles that could matter by single points, and made 4 climbing-image elastic bands, from bent starts. No saddle's vibrations were calculated. The search allows one vacancy, within 4.7 Å of the guest, and at most one host atom on a wrong site, so it leaves out clusters of vacancies. This is diffusion through the perfect lattice, while in a real film grain boundaries are often much faster.", "definitions": "The migration barrier is the highest saddle of the lowest path found on which the guest can travel without end, over the defect's lowest form. The pair has to travel as a whole, so the vacancy must also get round the guest, or leave it and come back. A binding energy is positive where the two attract. The activation energies are the highest saddle over the lone guest on its site, with and without the cost of making the vacancy, and hold at low temperature while few guests are paired. But where a vacancy costs less than the binding energy, most guests on these sites are paired in equilibrium, so the one with equilibrium vacancies counts from the pair, and equals the migration barrier. Clusters aren't allowed for. A guest that prefers another sort of site has to pay that difference too. A removed host atom goes to a reservoir at either of two limits. Each is where the host meets that pure element (body-centred cubic W; diamond-cubic Si) or, if that comes first, where the other element's vacancies cost nothing. Each method has its own limits, which are named as in r²SCAN. These are outer bounds, which ignore antisites, the host's other compounds and any that the guest would form. A relaxation volume is by how much the defect would swell the crystal at a fixed shape (which the bulk modulus also assumes), and directions are on the conventional cell's three axes.", "known_errors": "Against measurements, the main method's activation energies with equilibrium vacancies, taken at a pure element's chemical potential or midway between the two and not at these records' narrower limits, were 51% off on average (2.25 eV, and at worst 101% too high, for Mo in MoSi₂) for 10 cases in TiC, ZrC, NbC, NiAl, MoSi₂, TiSi₂, CoSi₂ and TiN, and 9 were too high. That misses our mark for the values. The other functionals erred alike. The cell's size and the search's limits explain a part. The rest, which wasn't tested, is probably that real samples are off stoichiometry, and diffuse by clusters of defects or along boundaries. So diffusion in a real film may be many decades faster. The barrier wasn't checked apart from the other terms. In tests, a final mesh 1.6 times as dense moved 9 barriers by 0.01 eV on average (0.4% of their size, and 0.03 eV at most), and 21 vacancies' formation energies by 0.03 eV on average (1.4% of their size, and 0.13 eV at most). Cells of twice the size moved 14 barriers by 0.09 eV on average (3.0% of their size, and 0.39 eV at most), and 12 vacancies' formation energies by 0.07 eV on average (2.3% of their size, and 0.29 eV at most). VASP in our DFT code's place moved 7 barriers by 0.01 eV on average (0.3% of their size, and 0.02 eV at most), and 4 vacancies' formation energies by 0.01 eV on average (0.3% of their size, and 0.02 eV at most). The search can miss a lower path or form. Of 53 routes that a test searched again, twice as hard and with other potentials, 4 ended with a saddle or a resting form over 0.1 eV lower, and 2 with one that much higher, by up to 23% of the barrier. Binding energies are less sure in proportion. The denser mesh moved 7 of them by 0.03 eV on average (9% of their size, and 0.06 eV at most), and the larger cells moved 10 by 0.04 eV (10%, and 0.14 eV at most).", "doubts": ["Some of these results are doubtful; see the notes after them."], "host": {"name": "WSi₂", "structure": "tetragonal MoSi₂ type", "space_group": "I4/mmm (139)", "r²SCAN lattice constants, Å": [3.212, 3.212, 7.804], "r²SCAN bulk modulus, GPa": 234, "supercell": "192 sites, at least 15.03 Å from their images", "formation energy, eV per atom": {"r²SCAN": -0.31, "PBEsol": -0.45, "RPBE": -0.3, "optB86b-vdW": -0.31}, "r²SCAN mean Bader charges, e": {"W": 0.09, "Si": -0.05}, "r²SCAN chemical potentials, in eV from the pure elements'": {"W-rich": {"W": 0.0, "Si": -0.47}, "Si-rich": {"W": -0.93, "Si": 0.0}}}, "values": {"migration barrier, eV": {"r²SCAN": 0.65, "PBEsol": 0.67, "RPBE": 0.58, "optB86b-vdW": 0.61}, "vacancy's formation energy, eV": {"against pure Si": {"PBEsol": 2.3, "RPBE": 1.8, "optB86b-vdW": 1.94}, "W-rich": {"PBEsol": 1.63, "RPBE": 1.35, "optB86b-vdW": 1.48}, "Si-rich": {"PBEsol": 2.3, "RPBE": 1.8, "optB86b-vdW": 1.94}}, "activation energy with equilibrium vacancies, eV": {"W-rich": {"r²SCAN": 2.77, "PBEsol": 2.72, "RPBE": 2.34, "optB86b-vdW": 2.52}, "Si-rich": {"r²SCAN": 3.24, "PBEsol": 3.39, "RPBE": 2.8, "optB86b-vdW": 2.98}}, "binding energy of the lowest pair, eV": {"r²SCAN": -0.56, "PBEsol": -0.42, "RPBE": -0.41, "optB86b-vdW": -0.43}, "activation energy at a fixed concentration of vacancies, eV": {"r²SCAN": 1.21, "PBEsol": 1.09, "RPBE": 0.99, "optB86b-vdW": 1.04}, "r²SCAN binding energy of a pair 4.51 Å apart, eV": -0.56, "the path's highest hop that moves the guest": {"in which": "the guest moves 2.43 Å", "its top over the lowest pair, eV": {"r²SCAN": 0.65, "PBEsol": 0.67, "RPBE": 0.58, "optB86b-vdW": 0.61}}, "directions": "That barrier is for travel within the (0 0 1) plane or any equivalent. A vacancy that goes further than 4.7 Å from the guest wasn't tried, and might open more directions at that barrier.", "migration barrier in all three dimensions (an upper bound), eV": {"r²SCAN": 1.89, "PBEsol": 1.84, "RPBE": 1.71, "optB86b-vdW": 1.67}}, "rates": {"about": "Each is log₁₀ of a rate in s⁻¹, as ν exp(−E/kT) with that functional's energy. ν is 2.6 THz, the frequency in a sine-shaped well of the limiting hop's r²SCAN height, length and mass. That leaves out the entropy and the number of equivalent hops, which can add two or more decades, and an error of 0.1 eV is 0.75 decades at 400 °C.", "one pair's passages over the highest saddle": {"100 °C": {"r²SCAN": 3.6, "PBEsol": 3.4, "RPBE": 4.5, "optB86b-vdW": 4.2}, "400 °C": {"r²SCAN": 7.5, "PBEsol": 7.4, "RPBE": 8.0, "optB86b-vdW": 7.8}, "800 °C": {"r²SCAN": 9.4, "PBEsol": 9.3, "RPBE": 9.7, "optB86b-vdW": 9.6}}}, "the lowest form, in r²SCAN": {"form": "The guest is on a site of Si, 0.04 Å from its centre. Empty site: Si (4.5 Å from the guest).", "guest's nearest atoms' distances, Å": {"Si": [2.5, 2.51, 2.51, 2.52, 2.59, 3.14, 3.14, 3.19, 3.19], "W": [2.63, 2.67, 2.7, 2.7, 2.71]}, "guest's Bader charge, e": -0.16, "guest's Bader volume, Å³": 11.1, "guest's moment, μB": 0.0, "relaxation volume, Å³": -1.2, "atoms around the guest (x y z from it, Å)": "Si -0.01 0.01 2.50; Si -1.54 -1.53 -1.26; Si 1.53 1.54 -1.26; Si -1.54 1.54 -1.27; Si 1.54 -1.54 -1.40; W -0.05 0.05 -2.63; W 1.64 -1.64 1.33; W -1.67 -1.64 1.35; W 1.64 1.67 1.35; W -1.67 1.67 1.35; Si 0.00 -3.14 0.02; Si 3.14 0.00 0.02; Si -3.19 0.01 0.03; Si -0.01 3.19 0.03"}, "the highest saddle, in r²SCAN": {"on a hop in which": "the guest moves 2.43 Å", "guest's nearest atoms' distances, Å": {"Si": [2.45, 2.45, 2.52, 2.52], "W": [2.46, 2.47]}, "guest's Bader charge, e": -0.04, "guest's Bader volume, Å³": 12.6, "guest's moment, μB": 0.0, "relaxation volume, Å³": 0.5, "atoms around the guest (x y z from it, Å)": "Si -0.66 -2.26 0.65; Si -2.26 -0.66 -0.66; W 0.92 -0.83 2.13; W -0.83 0.92 -2.13; Si 2.32 0.74 0.65; Si 0.74 2.32 -0.65; W -0.79 -2.38 -1.98; W -2.39 -0.78 1.98; W 2.47 0.87 -1.98; W 0.87 2.47 1.98; Si 0.84 -0.75 -3.14; Si -0.76 0.84 3.14; Si 2.38 -2.29 0.64; Si -2.30 2.38 -0.64"}, "path": {"about": "Energies here are r²SCAN's with the quicker settings, over form A, which is the lowest with the final ones. These hops can be repeated without end, and each round advances the guest by 1.61 Å along [1 0 0] on average.", "forms": {"A": {"energy, eV": 0.0, "form": "The guest is on a site of Si, 0.04 Å from its centre. Empty site: Si (4.5 Å from the guest)."}, "B": {"energy, eV": 0.15, "form": "The guest is on a site of Si, 0.1 Å from its centre. Empty site: Si (2.5 Å from the guest)."}, "C": {"energy, eV": 0.17, "form": "The guest is on a site of Si, 0.06 Å from its centre. Empty site: Si (3.2 Å from the guest)."}}, "hops": [{"from": "B", "to": "C", "in which": "an atom of Si moves 2.21 Å", "top, eV": 0.41}, {"from": "C", "to": "B", "in which": "an atom of Si moves 2.21 Å", "top, eV": 0.41}, {"from": "B", "to": "B", "in which": "the guest moves 2.43 Å", "top, eV": 0.68}]}, "notes_on_the_results": {"doubts": ["In r²SCAN the guest and a vacancy on the Si sites still repel by 0.56 eV when 4.51 Å apart. If that comes from the cell's size, that site's solution, binding and activation energies are off by up to as much."]}, "run_times": ["r²SCAN relaxation of the perfect supercell, in our DFT code (192 atoms): 130 s on 16 vCPUs (AMD EPYC).", "r²SCAN single points at the full cutoff, on the fine mesh with a search for lower electronic states, and on the coarse mesh, in our DFT code, 8 runs (191 to 192 atoms): 734 to 1,077 s each on 32 vCPUs (AMD EPYC).", "single points in PBEsol, RPBE, optB86b-vdW, in our DFT code, 4 runs (191 to 192 atoms): 261 to 1,640 s each on 8 vCPUs (AMD EPYC).", "relaxations of a reference crystal or molecule in each functional, in our DFT code, 8 runs (1 to 8 atoms): 5 to 49 s each on 8 vCPUs (AMD EPYC).", "a search for forms and paths with the learned potential PET-OMat-S 1.0, which only proposes structures (191 atoms): 428 s on 8 vCPUs (AMD EPYC).", "a stretch of the search for the lowest path, which is many r²SCAN relaxations and elastic bands, in our DFT code (191 atoms): 2,629 s on 16 vCPUs (AMD EPYC).", "a search for single sites' forms with the learned potential PET-OMat-S 1.0, which only proposes structures, 2 runs (191 to 192 atoms): 55 to 248 s each on 4 vCPUs (Intel Xeon).", "r²SCAN relaxations of one site, in our DFT code, 2 runs (191 to 192 atoms): 141 to 143 s each on 8 vCPUs (AMD EPYC)."]}